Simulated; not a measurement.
{"formula": "Sc3Ge", "space_group": "P4_2/n", "property": "magnetic ground state among collinear orders", "method": {"name": "r²SCAN", "program": "dft", "known_error": "On metals with no moment on V to Ni or in an f shell in our tests, it told rightly whether a magnet has a net moment or is an antiferromagnet in 4 of 7, gave moments to 7 of 18 that have no magnetic order, and made weak magnets' moments several times too large. Its competing phases and elements may have used any of our builds. Put on one zero, their energies agreed within 0.13 meV per atom in nine of ten, but about one magnetic run in fifty ended in another state."}, "notes": ["The moments are spins alone, and a site's is that within a sphere whose radius is about 0.4 of its atom's shortest bond.", "A label such as Sc1 counts that element's sites, in the structure's order."], "caution": "Some of these results are doubtful; see the notes after them.", "structure": {"origin_choice": 2, "cell": {"a": 11.121, "c": 5.671}, "sites": [["Sc", "8g", 0.0355, 0.5829, 0.2299], ["Sc", "8g", 0.1107, 0.2116, 0.0292], ["Sc", "8g", 0.136, 0.6653, 0.7168], ["Ge", "8g", 0.0491, 0.2016, 0.5332]], "relaxed_in": "r²SCAN", "starting_structure": "a calculated one from the Alexandria database"}, "values": {"magnetic_order": "ferromagnetic", "kind_of_order_is_decided_in_this_method": false, "net_moment_μB_per_formula_unit": 1.47, "magnetisation_T": 0.2, "site_moments_μB": {"Sc1": 0.31, "Sc2": 0.14, "Sc3": 0.33}, "spin_polarisation_at_fermi_level_percent": -1, "list_of_orders": [{"order": "parallel spins", "energy_meV_per_magnetic_atom": 0}, {"order": "spins opposed in all of the Sc3–Sc3 pairs at 3.61 Å and none at 5.36 Å (0.3 μB on only 1/3 of the Sc)", "energy_meV_per_magnetic_atom": 3.1}, {"order": "spins opposed in all of the Sc1–Sc1 pairs at 3.66 Å (0.2 μB on only 1/3 of the Sc)", "energy_meV_per_magnetic_atom": 3.3}, {"order": "spins opposed in all of the Sc1–Sc3 pairs at 3.12 Å, half at 3.37 Å, all of the Sc3–Sc3 pairs at 3.61 Å, none of the Sc1–Sc1 pairs at 3.66 Å and none of the Sc3–Sc3 pairs at 5.36 Å (0.2 μB on only 1/3 of the Sc)", "energy_meV_per_magnetic_atom": 12.4}]}, "ground_state": {"method": "r²SCAN", "program": "dft", "energy_above_hull_meV_per_atom": 41}, "notes_on_the_results": {"notes": ["By their coarse meshes of k-points, the list's energies can be several meV off.", "The polarisation is averaged over about 0.1 eV, and is negative since it favours the minority spin.", "The magnetic order is undecided, since the lowest states are too close to rank with confidence. One of them has opposed spins and no net moment, and the values are for another. DFT often gives a metal weak moments that the real one lacks, so this one's may not be real.", "This is the lowest state found from 77 collinear starts. The list's distances and energies, per magnetic atom, are from rougher runs with fewer k-points, on the structure relaxed from parallel spins. With the two compared states relaxed and with the full k-points, the best other state lies 0.5 meV per magnetic atom higher. The list leaves out further states, from +3.7 up. The atoms that count as magnetic here are 2/3 of the Sc."]}}